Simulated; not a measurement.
{"formula": "GaAlF6", "space_group": "R-3", "property": "Seebeck coefficient against doping and temperature", "of": {"carriers": "electrons"}, "method": {"name": "Boltzmann equation at a constant relaxation time, on HSE06's bands with spin–orbit coupling, as our own script fitted them to its levels and r²SCAN's", "program": "The DFT code and BoltzTraP2 26.3.1", "known_error": "In our only tests with gaps over 1 eV in r²SCAN, on three oxides and TiCoSb, whose gaps reach 2.2 eV, it fell short of all 14 measured coefficients, typically by a third."}, "notes": ["BoltzTraP2 interpolated the bands from 128 k-points that symmetry leaves distinct, and misses further points near the edges by about 1 meV.", "Each mass is that of one parabolic band with as many electrons and the same conductivity or Seebeck coefficient.", "The values without an axis are for grains of all orientations side by side.", "While one sign of carrier conducts, the coefficient depends on how the relaxation time changes with energy, and not on its length. The second set of values has scattering in proportion to the density of states, which in doped crystals missed measurements by more, nearly always falling short, and sometimes had the wrong sign.", "The highest power factor is sought among the dopings of 10¹⁷ to 10²¹ per cm³ that give the coefficient the carriers' own sign, and leave the Fermi level within 0.5 eV of the gap.", "Doping only moves the Fermi level in the static crystal's bands, which is crude at 10²¹ per cm³. Phonon drag and polarons are left out, and whether the crystal can be so doped or so heated isn't calculated.", "The remaining notes are on the crystal's structure and ground state.", "The gap of a halide in r²SCAN is typically 25 to 35% too narrow, by our tests."], "caution": "Some of these results are doubtful; see the notes after them.", "structure": {"cell": {"a": 4.903, "c": 12.792}, "sites": [["Ga", "3a", 0, 0, 0], ["Al", "3b", 0, 0, 0.5], ["F", "18f", 0.0082, 0.3986, 0.2481]], "relaxed_in": "r²SCAN", "starting_structure": "a calculated one from the Alexandria database"}, "values": {"net_doping_per_cm3": [1e+18, 1e+19, 1e+20, 1e+21], "seebeck_coefficient_microvolt_per_K": {"300 K": [-419, -227, -77, null], "600 K": [-510, -314, -136, null], "900 K": [-563, -366, -179, null]}, "seebeck_coefficient_with_scattering_by_density_of_states_microvolt_per_K": {"300 K": [-370, -183, -52, null], "600 K": [-462, -267, -99, null], "900 K": [-514, -318, -137, null]}, "seebeck_coefficient_by_axis_microvolt_per_K": {"a": {"300 K": [-419, -227, -76, null], "600 K": [-510, -314, -136, null], "900 K": [-563, -366, -179, null]}, "c": {"300 K": [-419, -227, -77, null], "600 K": [-510, -314, -136, null], "900 K": [-563, -366, -180, null]}}, "conductivity_over_relaxation_time_1e18_per_ohm_m_s": {"300 K": [0.049, 0.49, 4.8, null], "600 K": [0.048, 0.48, 4.7, null], "900 K": [0.047, 0.47, 4.6, null]}, "conductivity_over_relaxation_time_by_axis_1e18_per_ohm_m_s": {"a": {"300 K": [0.048, 0.48, 4.7, null], "600 K": [0.047, 0.47, 4.6, null], "900 K": [0.046, 0.46, 4.5, null]}, "c": {"300 K": [0.052, 0.52, 5.1, null], "600 K": [0.051, 0.51, 5.0, null], "900 K": [0.05, 0.5, 4.9, null]}}, "fermi_level_above_the_conduction_band_bottom_eV": {"300 K": [-0.06, 0.01, 0.13, null], "600 K": [-0.18, -0.05, 0.12, null], "900 K": [-0.31, -0.13, 0.09, null]}, "conductivity_mass_in_electron_masses": {"300 K": [0.57, 0.57, 0.59, null], "600 K": [0.58, 0.58, 0.6, null], "900 K": [0.6, 0.6, 0.61, null]}, "seebeck_mass_in_electron_masses": {"300 K": [0.56, 0.56, 0.57, null], "600 K": [0.57, 0.57, 0.57, null], "900 K": [0.57, 0.57, 0.58, null]}, "highest_power_factor_over_relaxation_time_1e10_W_per_m_K2_s": {"300 K": 3.1, "600 K": 8.7, "900 K": 16}, "doping_at_that_power_factor_per_cm3": {"300 K": 4e+19, "600 K": 1e+20, "900 K": 2e+20}, "seebeck_coefficient_at_that_power_factor_microvolt_per_K": {"300 K": -130, "600 K": -131, "900 K": -134}, "gap_of_these_bands_eV": 8.91}, "ground_state": {"method": "r²SCAN", "program": "dft", "energy_above_hull_meV_per_atom": 4, "magnetic_order": "none"}, "notes_on_the_results": {"notes": ["The bands are r²SCAN's, corrected by a fit to HSE06's own levels at 62 k-points. Near the edges the fit misses a point that is left out of it by about 3 meV, on average.", "The bands have a gap of 8.91 eV, against a gap of 7.40 eV in r²SCAN with spin–orbit coupling.", "Within 0.3 eV of their bottom, the conduction bands have minima at Γ (one valley).", "A null Seebeck coefficient at one doping is where the Fermi level would lie over 0.5 eV beyond the gap, which wasn't calculated."]}, "run_times": {"this_property": ["r²SCAN+SOC single point with band energies, 3 runs (8 atoms, 100 k-points): from 6 s (bands at 55 k-points) to 9 s (bands at 74 k-points) on 16 vCPUs (AMD EPYC), summing to 21 s.", "r²SCAN+SOC single point with band energies (8 atoms, 100 k-points, bands at 14 k-points): 9 s on 4 vCPUs (AMD EPYC).", "Gaussian-process model of a hybrid's correction to the bands, 3 runs: 1 to 2 s each on 4 vCPUs (AMD EPYC), summing to 5 s.", "HSE06+SOC single point with band energies, 2 runs (8 atoms, 4×4×4 k-mesh, light settings): 36 s (bands at 28 k-points) and 45 s (bands at 20 k-points) on 16 vCPUs (AMD EPYC).", "BoltzTraP2, band interpolation and Boltzmann transport (8 atoms, 10 bands, 128 irreducible k-points): 12 s on 4 vCPUs (AMD EPYC).", "BoltzTraP2, band interpolation and search for valleys (8 atoms, 10 bands, 128 irreducible k-points): 5 s on 4 vCPUs (AMD EPYC).", "Together these used 29 vCPU-minutes."]}}